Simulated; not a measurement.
{"formula": "Sr5Rh14B10", "space_group": "Fmmm", "property": "surface energy and work function", "of": {"face": "(0 0 1)", "terminations": ["3 Rh, with 2 B at 1.44 Å and Sr at 1.71 Å beneath it as cut", "Sr, with 2 B at 0.09 Å beneath it as cut"]}, "method": {"name": "r²SCAN on a slab", "program": "dft", "known_error": "In our r²SCAN tests, work functions were 0.2 eV too low on average and up to 0.7 (37 faces of 16 crystals), and five elements' mean surface energies within 21% of measurement; compounds' are untested."}, "notes": ["The surface stress is rough: in our test on one face of a metal, it went from 0.8 to 1.9 N/m with the mesh and the thickness.", "The cut breaks 21.7 Rh–B (2.19 to 2.21 Å), 21.7 Sr–Rh (3.13 to 3.15 Å), 10.8 Rh–Rh (2.91 to 2.94 Å) and 3.6 Sr–Sr (3.08 Å) bonds per nm², for the two new faces together.", "The slab's two sides differ, so its energy and stress are their means, and any pair of numbers is in the order of the terminations.", "The slab is bare and stoichiometric. A learned potential (PET-OMat) chose its cut and starting positions, from which r²SCAN relaxed it, with its middle held. A reconstruction may have been missed, and no other thickness was tried."], "caution": "Some of these results are doubtful; see the notes after them.", "values": {"mean_surface_energy_J_per_m2": 2.02, "work_function_eV": [4.22, 1.93], "mean_tensile_surface_stress_averaged_over_directions_N_per_m": -0.1, "outer_atoms_move_out_from_slab_middle_A": [{"Rh": -0.2}, {"Sr": 0.36}]}, "structure": {"cell": {"a": 5.607, "b": 9.872, "c": 28.833}, "sites": [["Sr", "4a", 0, 0, 0], ["Sr", "8i", 0, 0, 0.1044], ["Sr", "8i", 0, 0, 0.2111], ["Rh", "8f", 0.25, 0.25, 0.25], ["Rh", "8i", 0, 0, 0.3474], ["Rh", "8i", 0, 0, 0.4495], ["Rh", "16j", 0.25, 0.25, 0.0507], ["Rh", "16j", 0.25, 0.25, 0.1515], ["B", "8h", 0, 0.3339, 0], ["B", "16m", 0, 0.1653, 0.3989], ["B", "16m", 0, 0.1659, 0.2983]], "relaxed_in": "r²SCAN", "starting_structure": "a measured one from the Crystallography Open Database", "slab": {"atoms": 29, "thickness_A": 14.4, "surface_cell": {"a": 5.61, "b": 5.68, "gamma": 60.4}}}, "ground_state": {"method": "r²SCAN", "program": "dft", "energy_above_hull_meV_per_atom": 0, "magnetic_order": "none"}, "notes_on_the_results": {"notes": ["Those differ slightly, which adds to the error of any difference between the runs, and can by itself fail a check.", "Another cut of this face gives 1.9 J/m²."]}, "run_times": {"this_property": ["The learned potential PET-OMat, first guess at the structure, which DFT may not use (29 atoms): 12 s on 4 vCPUs (AMD EPYC).", "The learned potential PET-OMat, screening and relaxations of candidate slabs, 4 runs: from 74 s (at most 112 atoms, 1 face) to 4.5 min (at most 112 atoms, 8 faces) on 16 vCPUs (AMD EPYC), summing to 11 min.", "r²SCAN relaxation in a fixed cell, 3 runs (cell with vacuum): from 97 s (58 atoms, 28 k-points, 5 steps) to 5.2 min (87 atoms, 21 k-points, 5 steps) on 16 vCPUs, summing to 8.8 min.", "r²SCAN single point, 7 runs: from 57 s (58 atoms, 60 k-points, cell with vacuum) to 9.7 min (87 atoms, 40 k-points, cell with vacuum) on 16 vCPUs, summing to 26 min.", "r²SCAN relaxation in a fixed cell (29 atoms, 49 k-points, cell with vacuum, 5 steps): 6.0 min on 16 vCPUs (Intel Xeon).", "r²SCAN single point (29 atoms, 100 k-points, cell with vacuum): 1.9 min on 16 vCPUs (Intel Xeon).", "Together these used 14 vCPU-hours.", "These runs were for 4 cuts of its faces together."]}}